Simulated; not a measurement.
{"formula": "InAs", "space_group": "F-43m", "property": "point defect", "of": {"defect": "Sn on In's site"}, "method": {"name": "r²SCAN+rVV10 supercell at one k-point, searched from several starting structures in PBEsol, corrected for its size, and set against HSE06's band edges, with the energies of the states that are stable or nearly so from a larger supercell of 128 atoms", "program": "VASP 6.6.1, with our DFT code for the band edges and the permittivity, and pydefect 0.10.1 for the correction", "known_error": "Twenty donors' levels were 0.15 eV from measured ones on average, but the seven deeper than 0.1 eV were 0.4 off and the worst 1.4; formation energies were 0.5 eV off for Schottky and Frenkel pairs, nearly all in halides, and a like calculation of neutral oxygen vacancies was 0.8 eV off; those tests had no larger supercell."}, "notes": ["Charges from +1 to −1 were calculated, in a supercell of 54 atoms whose images lie 12.9 Å apart. There, at one mean-value k-point, away from Γ, VASP relaxed nine defect structures with PBEsol, and then, with r²SCAN+rVV10, the best at each charge that the defect held. A relaxation stops, often at its first step in the second functional, once it is predicted to gain under 4 meV more in the first or 8 meV in the second, and that gain is counted. One that runs out of steps may have up to 50 meV left. The size correction (after Kumagai and Oba) uses a static permittivity of 14.9, from our DFT code's perturbation theory with r²SCAN. That functional gives this crystal a direct gap of only 0.15 eV, so the permittivity is a rough one, from a coarse k-mesh that avoids the points of high symmetry."], "caution": "Some of these results are doubtful; see the notes after them.", "values": {"host_band_gap_eV": 0.43, "stable_charges": [1, 0], "further_charges_may_be_stable": true, "transition_levels": [{"charges": "+1/0", "above_valence_band_eV": 0.42, "below_conduction_band_eV": 0.0, "kind": "shallow donor"}], "formation_energy_with_fermi_level_at_valence_band_top_eV": {"+1": -0.48, "0": -0.06}, "formation_energy_with_fermi_level_in_mid_gap_eV": -0.27, "growth_for_these_energies": {"favours_the_defect": "most", "chemical_potentials_from_elements_at_0_K_eV": {"Sn": -0.15, "In": -0.69}, "in_equilibrium_with": ["solid SnAs from the Materials Project"]}}, "structure": {"cell": {"a": 6.082}, "sites": [["In", "4a", 0, 0, 0], ["As", "4c", 0.25, 0.25, 0.25]], "relaxed_in": "r²SCAN+rVV10", "starting_structure": "a measured one from the Crystallography Open Database"}, "ground_state": {"method": "r²SCAN+rVV10", "program": "our DFT code", "energy_above_hull_meV_per_atom": 0, "magnetic_order": "none"}, "notes_on_the_results": {"notes": ["Aligned by the mean electrostatic potential, HSE06's valence-band top lies 0.14 eV below r²SCAN+rVV10's, and its conduction-band bottom 0.16 eV above r²SCAN+rVV10's, whose gap is 0.13 eV with the supercell's settings. Unless it is said below, a deep level stays put while those edges move, so its depth changes by that edge's shift.", "With r²SCAN+rVV10, VASP also relaxed the states that are stable or nearly so in a larger supercell, of 128 atoms whose images lie 17.2 Å apart, and corrected them likewise. That changed their energies by −0.01 eV at +1. The results include those changes, while the structures and any other state's energy are the first cell's. Counting from the valence-band top, the first cell alone gave (+1/0) shallow, under 0.01 eV from the conduction-band bottom by a hydrogen-like model.", "The level (+1/0) is shallow: no deeper state of its electron was found by a search that began in PBEsol, and a hydrogen-like model with a calculated band mass of 0.046 free-electron masses binds it by under 0.01 eV.", "At a charge of +1, it has 4 As at 2.63 Å, where In had 4 As at 2.63 Å.", "With the Fermi level at the valence-band top, the formation energy is 2.32 eV at a charge of −1. By these runs that charge is never stable, and in a larger cell the defect may not keep it.", "When neutral it costs about nothing, so it mixes freely with the host.", "A DX centre isn't ruled out, since the search has missed that deep state of charge −1 in other such donors. With so narrow a gap in r²SCAN the bands are far from parabolic, so the band mass is rough, and so is a shallow level's depth. Only the nearest neighbours are listed, so longer bonds may be left out.", "The remaining notes are on the crystal's structure and ground state.", "In r²SCAN+rVV10, a gap as narrow as this crystal's is often half the real one, or less."]}, "run_times": {"this_property": ["Our DFT code, r²SCAN single point, 2 runs (2 atoms): 2 s (6×6×6 k-mesh) and 6 s (9×9×9 k-mesh) on 4 vCPUs (AMD EPYC 9R45).", "Our DFT code, r²SCAN single point with band energies, 4 runs (2 atoms, 7×7×7 k-mesh): from 3 s (bands at 2 k-points) to 5 s (bands at 4 k-points) on 4 vCPUs, summing to 16 s.", "Our DFT code, HSE06 single point with band energies, 2 runs (2 atoms, 7×7×7 k-mesh): 5 s (bands at 1 k-point) and 17 s (bands at 2 k-points) on 16 vCPUs (AMD EPYC).", "Our DFT code, r²SCAN DFPT permittivity and Born charges with their ground state (2 atoms, 5×5×5 k-mesh): 16 s on 4 vCPUs (Intel Xeon Platinum 8488C).", "Our DFT code, r²SCAN DFPT Γ-point phonons with their ground state (2 atoms, 5×5×5 k-mesh): 31 s on 4 vCPUs (Intel Xeon Platinum 8259CL).", "pydefect, finite-size charge corrections, 11 runs: 2 to 3 s each on 4 vCPUs, summing to 26 s.", "Its runs, timed or not, include those on the perfect crystal, and any on an element, but not those behind its hull of competing phases."]}}